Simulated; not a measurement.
{"formula": "Fe3GeC", "space_group": "Cmcm", "property": "orbital make-up of the electronic states", "method": {"name": "r²SCAN, with Löwdin's projections of the states", "program": "our DFT code", "known_error": "In our tests on 61 crystals, our DFT code and VASP agreed within 0.05 eV on a centre and 1 point on a share nine times in ten, but another choice of orbitals often changes a share by 10 to 60% of itself, and typically moves a centre by 0.1 eV, or by 0.3 for an early metal's d and 0.7 for a metal's p."}, "notes": ["Our DFT code projects the states on free atoms' orbitals, made orthogonal by Löwdin's method, and our own script averages over energy, so counts and shares are approximate.", "A shell's centre is the mean energy of the middle 80% of its filled states, over all its element's atoms, and its marks are the means around their 10% and 90% points. Its count includes its share of the bonds, so a formally empty shell has one too.", "Energies are from the Fermi level, and states are counted down to −12 eV, or −17 for Ge 4s, Ge 4p and C 2p. A shell may have gaps between its marks, so its centre is a mean and needn't be a level. Weight in a distant band can pull a mark far out, and the centre too.", "Densities of states are of both spins, and are converged to about 5%, except beside narrow peaks and in dips. Those at the Fermi level are averaged over about 0.1 eV, so beside a steep edge they take in its tail.", "The rest of the states lies in shells that aren't named, such as most elements' outer s, or in no orbital, as between the atoms. Most metals' empty p shells aren't projected on, so their neighbours' counts and shares take in part of that weight.", "The remaining notes are on the crystal's structure and ground state.", "r²SCAN puts the magnetic metals Cr, Fe and Co too low in energy beside many of their compounds, so one that has been made can seem unstable, most of all where that element is among its competing phases.", "r²SCAN can give a metal moments that are too large, or that the real one lacks, and can choose the wrong order."], "structure": {"cell": {"a": 2.867, "b": 10.073, "c": 7.495}, "sites": [["Fe", "4c", 0, 0.0298, 0.25], ["Fe", "8f", 0, 0.3737, 0.0414], ["Ge", "4c", 0, 0.7391, 0.25], ["C", "4a", 0, 0, 0]], "relaxed_in": "r²SCAN", "starting_structure": "a calculated one from the Alexandria database"}, "values": {"filled_shells": {"Fe 3d": {"electrons_per_atom": 6.7, "centre_eV": -2.89, "lower_mark_eV": -5.6, "upper_mark_eV": -0.8}, "Ge 4s": {"electrons_per_atom": 1.4, "centre_eV": -10.07, "lower_mark_eV": -11.7, "upper_mark_eV": -5.4}, "Ge 4p": {"electrons_per_atom": 3.1, "centre_eV": -4.58, "lower_mark_eV": -8.1, "upper_mark_eV": -1.8}, "C 2p": {"electrons_per_atom": 3.4, "centre_eV": -5.83, "lower_mark_eV": -7.5, "upper_mark_eV": -2.9}}, "states_at_the_fermi_level_per_eV_per_atom": 0.36, "mean_states_per_eV_per_atom_in_ranges_from_the_fermi_level": {"−1.5 to 0 eV": 0.61, "−0.3 to 0 eV": 0.38, "0 to 0.3 eV": 0.4, "0 to 1.5 eV": 0.8}, "shares_at_the_fermi_level_percent": {"Fe 3d": 75, "C 2p": 13, "Ge 4p": 5, "Ge 4s": 1, "the rest": 5}, "states_at_the_fermi_level_per_eV_per_atom_of_its_element": {"Fe 3d": 0.46, "Ge 4s": 0.025, "Ge 4p": 0.099, "C 2p": 0.23}}, "ground_state": {"method": "r²SCAN", "program": "our DFT code", "energy_above_hull_meV_per_atom": 201, "magnetic_order": "antiferromagnetic"}, "notes_on_the_results": {"notes": ["Within 1.5 eV of the Fermi level the density of states, per eV and atom and averaged over about 0.1 eV, is highest (1.14) at +1.15 eV. Within 1.5 eV of the Fermi level it is lowest (0.35) at +0.10 eV."]}, "run_times": {"this_property": ["Our DFT code, r²SCAN single point with density of states (20 atoms, 240 k-points, 1,449-point k-mesh for the density of states, spin-polarised): 2.6 min on 16 vCPUs (Intel Xeon)."]}}